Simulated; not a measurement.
{"formula": "Pu3Ga", "space_group": "Pm-3m", "property": "relaxed structure and formation energy", "method": {"name": "r²SCAN", "program": "dft", "known_error": "On compounds of Pa to Cm in our tests, with or without rVV10, it missed over 50 measured formation enthalpies by 0.07 to 0.08 eV per atom and 147 volumes by 2.2% on average."}, "notes": ["A learned potential took the relaxation's first steps, and DFT finished it. No distortion of lower symmetry was looked for, except any that an order of spins or orbitals brings, so the crystal may be unstable against one.", "The values with spin–orbit coupling rest on a further run, with no atom moved and the spins started along c. All the others leave it out. With Pa to Cm we haven't tested the coupling's effect on the formation energy against measurement, and it can differ much between functionals and between programs.", "The hull is built from a list of measured and predicted phases of these elements, in the same method. Most of those were relaxed by a learned potential and then loosely by DFT, which in a few left the potential's cell as it was.", "In our tests the cohesive energies of Th to Cm missed by up to 1 eV per atom.", "The density takes Pu's mass number as 244.", "The states at the Fermi level are averaged over about 0.1 eV.", "A partly filled 5f shell has several states in r²SCAN, and a calculation can end in one that is up to 0.1 eV per atom above the lowest, with another gap and another ranking of the magnetic orders. In our tests, r²SCAN's volumes for metals with moments on plutonium ran from 6% too small to 10% too large.", "The moments on plutonium are the spins alone, without the orbital moment, which opposes the spin and is usually as large or larger. The real moments on plutonium, and their order, may be quite different, and in many such metals they vanish. With five 5f electrons plutonium's real moment is about 1 μB at most, and with six it is zero, so a larger spin here doesn't mean a larger real moment.", "Plutonium has no stable isotope, so this crystal is radioactive.", "DFT can miss strong correlation in the 5f bands of plutonium, so the real states at the Fermi level may be quite different.", "r²SCAN can give a metal moments that are too large, or that the real one lacks, and can choose the wrong order."], "caution": "Some of these results are doubtful; see the notes after them.", "values": {"formation_energy_eV_per_atom": -0.416, "energy_above_hull_meV_per_atom": 0, "cohesive_energy_eV_per_atom": 3.56, "band_gap_eV": 0.0, "states_at_fermi_level_per_eV_per_atom": 0.62, "unenhanced_sommerfeld_coefficient_mJ_per_K2_per_mol_of_atoms": 1.46, "density_g_per_cm3": 13.56, "volume_Å3_per_atom": 24.54, "magnetic_order": "ferromagnetic", "kind_of_order_is_decided_in_this_method": true, "net_moment_μB_per_formula_unit": 17.49, "formation_energy_with_spin_orbit_eV_per_atom": -0.358, "band_gap_with_spin_orbit_eV": 0.0, "states_at_fermi_level_with_spin_orbit_per_eV_per_atom": 0.95, "dimensions_of_bonding": 3, "is_polar": false, "nearest_neighbours_Å": {"Pu–Ga": 3.26, "Pu–Pu": 3.26}, "neighbours": {"Pu": "8 Pu at 3.26 Å and 4 Ga at 3.26 Å [cuboctahedron]", "Ga": "12 Pu at 3.26 Å [cuboctahedron]"}, "lowest_mixture_of_other_formulas": [{"formula": "Pu2Ga", "space_group": "P6_3/mmc", "share_of_atoms": 0.75, "formation_energy_eV_per_atom": -0.406, "structure_is_from": "Alexandria"}, {"formula": "Pu", "space_group": "C2/m", "share_of_atoms": 0.25, "formation_energy_eV_per_atom": -0.025, "lies_below_the_elements_reference": true, "structure_is_from": "the Materials Project"}], "energy_above_that_mixture_meV_per_atom": -105}, "measured": ["Measured at an unlisted temperature: a = 4.514 Å (Chebotarev et al., Plutonium and other Actinides, Proc. Int. Conf., Baden Baden 1975, 37, 1976; COD 1523396). The relaxed volume is 6.7% larger.", "Measured: density 14.29 g/cm³ (β (high temperature), partially ordered AuCu3 type, X-ray).", "Measured: formation enthalpy -158.2 kJ/mol (solution calorimetry)."], "structure": {"cell": {"a": 4.613}, "sites": [["Pu", "3c", 0, 0.5, 0.5], ["Ga", "1a", 0, 0, 0]], "relaxed_in": "r²SCAN", "before_relaxation": {"source": "a measured one from the Crystallography Open Database", "space_group": "Pm-3m", "cell": {"a": 4.514}, "sites": [["Pu", "3c", 0, 0.5, 0.5], ["Ga", "1a", 0, 0, 0]]}}, "notes_on_the_results": {"notes": ["Its volume ends 7% larger than in the measured structure from which it began, which is beyond the usual error.", "The formation energy is relative to distorted δ-Pu (not its usual form, antiferromagnetic in r²SCAN, unlike the real metal) and α-Ga.", "Learned potentials relaxed some other structures of this formula and put them higher, and DFT didn't calculate them, so one may still be lower. The nearest is in space group P6_3/mmc, and is estimated to lie about 45 meV per atom higher.", "The relaxed crystal is itself among the listed phases, one from the Materials Project, and the Materials Project or the COD lists a sample in its space group.", "Spin–orbit coupling's change in the states at the Fermi level is so large that it may come from a sharp peak in the density of states, and is then unreliable."]}, "run_times": {"relaxation_and_ground_state": ["r²SCAN single point, 8 runs (spin-polarised): from 10 s (4 atoms, 5×5×5 k-mesh) to 3.1 min (8 atoms, 486 k-points) on 4 vCPUs (Intel Xeon), summing to 8.5 min.", "r²SCAN single point, 2 runs (16 atoms, spin-polarised): 79 s (108 k-points, light settings) and 88 s (256 k-points) on 16 vCPUs (Intel Xeon).", "r²SCAN relaxation (4 atoms, 500 k-points, spin-polarised, 7 steps): 1.7 min on 4 vCPUs (Intel Xeon).", "r²SCAN relaxation, 4 runs (spin-polarised): from 40 s (8 atoms, 6×6×6 k-mesh, 5 steps) to 3.1 min (16 atoms, 108 k-points, 5 steps) on 16 vCPUs, summing to 5.2 min.", "r²SCAN single point with band energies (4 atoms, 2,000 k-points, bands at 91 k-points, spin-polarised): 87 s on 4 vCPUs (Intel Xeon).", "r²SCAN single point with density of states (4 atoms, 1,458 k-points, spin-polarised): 83 s on 4 vCPUs (Intel Xeon).", "r²SCAN+SOC single point with density of states (4 atoms, 1,458 k-points): 2.8 min on 16 vCPUs (Intel Xeon).", "Together these used 3.8 vCPU-hours."]}}